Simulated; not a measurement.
{"formula": "ScIn", "space_group": "Cmcm", "property": "electric field gradients and quadrupole couplings", "method": {"name": "r²SCAN", "program": "dft", "known_error": "In our tests on 74 crystals, none a known magnet or with a U, 83 quadrupole couplings lay typically 10% from the measured ones, but small ones can be far off, and in four salts with nearly degenerate d orbitals Fe's Mössbauer splittings were mostly 1.6 to 3 times too large."}, "notes": ["The gradients are for atoms at rest. Vzz is the tensor's principal value of largest size. A coupling is the size of eQVzz/h, for the isotope's tabulated quadrupole moment Q (Stone, IAEA, INDC(NDS)-0833, 2021). A site's number counts its element's sites in the structure's order.", "Spin–orbit coupling is left out, which can move the gradients at and beside In. In our tests it moved some heavy elements' by next to nothing, and Bi's in Bi₂Se₃ by over half.", "The gradients are those of the magnetic state, whose order, uneven filling of the orbitals or slight distortion can give a site a gradient or an asymmetry that the structure's symmetry forbids. Where it makes a site's atoms differ, the largest is given. An NQR line leaves out the hyperfine field of that order, which would split it."], "caution": "Some of these results are doubtful; see the notes after them.", "structure": {"cell": {"a": 8.824, "b": 7.321, "c": 5.745}, "sites": [["Sc", "8g", 0.1951, 0.3341, 0.25], ["In", "4a", 0, 0, 0], ["In", "4c", 0, 0.6497, 0.25]], "relaxed_in": "r²SCAN", "starting_structure": "a guess, made by putting other elements into a known structure and scaling its cell"}, "values": {"sites": {"Sc": {"Vzz_1e21_V_per_m2": -2.11, "asymmetry": 0.16, "isotope": "45Sc", "quadrupole_coupling_size_MHz": 11.2, "highest_NQR_line_MHz": 2.4}, "In1": {"Vzz_1e21_V_per_m2": -9.06, "asymmetry": 0.61, "Vzz_axis": "along a", "isotope": "115In", "quadrupole_coupling_size_MHz": 169, "highest_NQR_line_MHz": 27.3}, "In2": {"Vzz_1e21_V_per_m2": -17.1, "asymmetry": 0.19, "Vzz_axis": "along a", "isotope": "115In", "quadrupole_coupling_size_MHz": 319, "highest_NQR_line_MHz": 53.0}}}, "ground_state": {"method": "r²SCAN", "program": "dft", "energy_above_hull_meV_per_atom": 119, "magnetic_order": "ferromagnetic"}, "notes_on_the_results": {"notes": ["By Löwdin's projections, In1's p orbital along the axis of Vzz holds 1.06 electrons, and the two across it 0.77 each on average; In2's p orbital along the axis of Vzz holds 1.09 electrons, and the two across it 0.78 each on average. These counts move charge from anions to cations, so they compare only between sites with like neighbours, and to about 0.03 electron. In our tests such counts followed large changes of a gradient, but not always those of about 10%.", "At Sc, a coarser mesh of k-points may change the gradient by up to a quarter, or by 0.04 × 10²¹ V/m² where it is small.", "The remaining notes are on the crystal's structure and ground state.", "The crystal lies 119 meV per atom above another structure of this formula, one from the Materials Project in space group P4/mmm.", "DFT often gives a metal weak moments that the real one lacks, so this one's may not be real."]}, "run_times": {"this_property": ["r²SCAN single point with electric field gradients, 2 runs (8 atoms, spin-polarised): 63 s (972 k-points) and 1.9 min (2,156 k-points) on 16 vCPUs (Intel Xeon).", "r²SCAN single point (8 atoms, 504 k-points, spin-polarised): 44 s on 16 vCPUs (Intel Xeon).", "Together these used 60 vCPU-minutes."]}}